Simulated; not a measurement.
{"reaction": "B(NH2)3 → B(NH2)2 + NH2", "what": "Loss of NH2 from triaminoborane as a radical, in the gas", "ligands": {"NH2": "amido"}, "about": "Each species is calculated as one uncharged molecule in vacuum, in its lowest form found, whatever its form in a real solid, liquid or vapour. Molecules are chosen to fill series, and some have never been made.", "series": ["Loss of NH2 from M(NH2)3 as a radical, in the gas", "Loss of X from B(NH2)2X as a radical, in the gas", "Loss of X from BX3 as a radical, in the gas", "Loss of NH2 from B(NH2)2Z as a radical, in the gas", "Loss of NH2 from B(NH2)Z2 as a radical, in the gas", "Loss of NH2 from B(NH2)ₙMe₃₋ₙ as a radical, in the gas", "Loss of NH2 from B(NH2)ₙ(NMe2)₃₋ₙ as a radical, in the gas", "Loss of NH2 from B(NH2)ₙCl₃₋ₙ as a radical, in the gas"], "method": {"program": "The DFT code, in Gaussian basis sets, with all electrons and scalar relativity (X2C).", "structures": "Shapes, conformers and spins were searched with the learned potential OrbMol-v2. The lowest few of each spin were then relaxed in PBE0-D3(BJ), which also gave the harmonic vibrations. That used x2c-TZVPPall on C and H, and the energies' basis on other atoms.", "energies": "Single points on those structures, each with a search for lower electronic states, in x2c-TZVPPall (quadruple zeta from K on) with added diffuse functions, and with no counterpoise correction. Open shells are unrestricted, and so is a singlet where that lowers it. Each species has the spin that is lowest in ωB97M-V, which is the main method. ωB97M(2) is a double hybrid.", "CCSD(T)": "On restricted Hartree–Fock orbitals, in x2c-TZVPPall, plus MP2's change on going to x2c-QZVPPall with added diffuse functions. Hf to Hg instead have cc-pwCVTZ-PP and cc-pwCVQZ-PP, with core potentials. The valence is correlated, with any shells just under it, and the rest is frozen. It isn't extrapolated to a complete basis.", "thermal_terms": "An ideal gas at 1 bar, of rigid rotors with PBE0-D3(BJ)'s unscaled harmonic vibrations. The entropy of modes under about 100 cm⁻¹ is damped by Grimme's formula. Only one conformer counts, so entropies and free energies of floppy molecules are rough. All the methods share these terms, and the spin–orbit shift.", "charges_and_bond_orders": "Intrinsic charges and spin populations come from the DFT code's own form of intrinsic atomic orbitals, and bond orders are Wiberg–Mayer indices in similar orbitals.", "spin_orbit_coupling": "Only degenerate radicals' first-order lowering is counted, from their PBE0 orbitals, or for a free atom from the DFT code's built-in PBE atom."}, "check_against_measurements": "This reaction counts as unchecked, as the check had too few cases like it. On 36 measured main-group bond enthalpies (nearly all to H, halogens or alkyls, and none of them to Ga or In), ωB97M-V is off by a mean of 10 kJ/mol (3.1%), and passes the marks that were set beforehand.", "check_of_the_search": "Of 139 random reactions that were searched again, with 2.5 times the effort and other random starts, 0 of 263 species and 2 of 32 saddles came out over 4 kJ/mol lower. The largest fall in a barrier was 41 kJ/mol (13%). The reaction enthalpies moved by a mean of 0.1 kJ/mol (0.04%). That leaves out 1 whose repeat hadn't ended.", "products_less_reactants": {"enthalpy_at_298_K_kJ_per_mol": {"ωB97M-V": 527.4, "PBE0-D3(BJ)": 504.5, "r²SCAN-D4": 487.5, "ωB97M(2)": 524.6, "CCSD(T)": 516.0}, "agreement": "The 5 values agree on its sign. They span 40 kJ/mol, or 8% of ωB97M-V's.", "its_parts_kJ_per_mol": {"ωB97M-V electronic energy": 546.8, "spin–orbit shift": 0.0, "PBE0-D3(BJ) zero-point energy": -22.1, "heating to 298 K": 2.8}, "PBE0-D3(BJ)_entropy_at_298_K_J_per_mol_K": 145, "ωB97M-V_Gibbs_energy_at_1_bar_kJ_per_mol": {"298 K": 484, "500 K": 452, "700 K": 420}, "D3(BJ)_dispersion's_part_of_PBE0's_value_kJ_per_mol": 4.3}, "the_broken_bond_in_PBE0-D3(BJ)": {"ligand": "NH2", "distances_Å": {"B–N": 1.426}, "bond_order": 1.15, "relaxed_force_constant_N_per_m": 520, "ligand's_intrinsic_charge_e": -0.15, "ligand's_Bader_charge_e": -0.76, "electronic_energy_to_part_the_unrelaxed_fragments_kJ_per_mol": 537, "their_relaxation_afterwards_kJ_per_mol": {"the rest": -7, "the ligand": -8}}, "ceilings_on_the_rate": {"method": "A rough ceiling, as no path was searched: the equilibrium constant, times the rate at which the two products would rejoin if every collision of hard spheres 5 Å across did so, and at most kT/h. A barrier to rejoining, a change of spin or the need to line up makes the real rate lower, perhaps by powers of ten. It's the forward rate alone, in the high-pressure limit, so a small molecule at a reactor's pressure can be far slower, and a surface far faster. The rates aren't checked against measurements, and an error of 10 kJ/mol changes one 8-fold at 300 °C. The methods share their entropies, whose error can be tenfold too, and isn't in the spread.", "200 °C": {"log10_of_the_rate_per_s": {"ωB97M-V": -40.4, "PBE0-D3(BJ)": -37.8, "r²SCAN-D4": -36.0, "ωB97M(2)": -40.0, "CCSD(T)": -39.1}, "spread_across_methods_in_powers_of_ten": 4.4, "in_ωB97M-V": {"set_by": "the products' parting", "ΔH_kJ_per_mol": 527, "log10_of_the_prefactor_of_exp(−ΔH/RT)_per_s": 17.8}}, "300 °C": {"log10_of_the_rate_per_s": {"ωB97M-V": -30.2, "PBE0-D3(BJ)": -28.1, "r²SCAN-D4": -26.5, "ωB97M(2)": -29.9, "CCSD(T)": -29.1}, "spread_across_methods_in_powers_of_ten": 3.6, "in_ωB97M-V": {"set_by": "the products' parting", "ΔH_kJ_per_mol": 526, "log10_of_the_prefactor_of_exp(−ΔH/RT)_per_s": 17.8}}, "400 °C": {"log10_of_the_rate_per_s": {"ωB97M-V": -23.0, "PBE0-D3(BJ)": -21.2, "r²SCAN-D4": -19.9, "ωB97M(2)": -22.8, "CCSD(T)": -22.1}, "spread_across_methods_in_powers_of_ten": 3.1, "in_ωB97M-V": {"set_by": "the products' parting", "ΔH_kJ_per_mol": 525, "log10_of_the_prefactor_of_exp(−ΔH/RT)_per_s": 17.8}}}, "species": [{"species": "B(NH2)3", "name": "triaminoborane", "formula": "H6BN3", "spin": "singlet", "starts_relaxed": {"by the learned potential": 32, "by DFT, until clearly higher": 1}, "in_PBE0-D3(BJ)": {"bonds_to_the_centre": [{"ligand": "NH2", "count": 3, "distances_Å": {"B–N": 1.426}, "bond_order": 1.15, "relaxed_force_constant_N_per_m": 520, "ligand's_intrinsic_charge_e": -0.15}], "angles_degrees": {"N–B–N": [120]}, "centre's_charge_e": {"intrinsic": 0.46, "Bader": 2.28}, "dipole_moment_D": 0.01, "highest_filled_level_eV": -6.64, "orbital_gap_eV": 6.36, "zero_point_energy_kJ_per_mol": 217.2, "entropy_at_298_K_J_per_mol_K": 318, "strongest_harmonic_infrared_bands_[cm⁻¹,km/mol]": [[237, 565], [1407, 446], [1631, 475], [3669, 72], [3768, 56]], "atoms_Å": "B 0.000 0.000 0.000; N 0.972 0.818 -0.647; H 1.941 0.823 -0.394; H 0.762 1.403 -1.432; N 0.382 -0.829 1.096; H 1.299 -0.816 1.497; H -0.271 -1.383 1.615; N -1.353 0.011 -0.448; H -1.663 0.533 -1.245; H -2.070 -0.559 -0.042"}}, {"species": "B(NH2)2", "name": "diamidoboron", "formula": "H4BN2", "spin": "doublet", "⟨S²⟩_in_ωB97M-V": 0.752, "starts_relaxed": {"by the learned potential": 32, "by DFT, until clearly higher": 3}, "in_PBE0-D3(BJ)": {"bonds_to_the_centre": [{"ligand": "NH2", "count": 2, "distances_Å": {"B–N": 1.398}, "bond_order": 1.3, "relaxed_force_constant_N_per_m": 626, "ligand's_intrinsic_charge_e": -0.12}], "angles_degrees": {"N–B–N": [127]}, "centre's_charge_e": {"intrinsic": 0.23, "Bader": 1.58}, "centre's_intrinsic_spin_population": 0.93, "dipole_moment_D": 1.66, "highest_filled_level_eV": -5.25, "orbital_gap_eV": 4.39, "zero_point_energy_kJ_per_mol": 144.7, "entropy_at_298_K_J_per_mol_K": 269, "strongest_harmonic_infrared_bands_[cm⁻¹,km/mol]": [[381, 346], [1156, 25], [1444, 167], [1618, 254], [3730, 114]], "atoms_Å": "B 0.000 0.000 0.000; N -0.219 -0.041 -1.380; H 0.529 0.024 -2.044; H -1.128 -0.137 -1.806; N -0.957 -0.080 1.015; H -1.948 -0.181 0.853; H -0.714 -0.043 1.987"}}, {"species": "NH2", "name": "aminyl radical", "formula": "H2N", "smiles": "[NH2]", "spin": "doublet", "⟨S²⟩_in_ωB97M-V": 0.753}], "run_times": ["search over shapes, conformers and spins, with the learned potential OrbMol-v2, 3 runs (3 to 10 atoms): 13 to 25 s each on 4 vCPUs (AMD EPYC).", "PBE0-D3(BJ) relaxations and vibrations, in the DFT code, 3 runs (3 to 10 atoms): 11 to 82 s each on 4 vCPUs (AMD EPYC).", "single points in four functionals, with PBE0's charges and bond orders, in the DFT code, 3 runs (3 to 10 atoms): 13 to 37 s each on 4 vCPUs (AMD EPYC).", "CCSD(T) in a triple-zeta basis, and MP2 in a quadruple-zeta one, in the DFT code (10 atoms): 22 s on 8 vCPUs (AMD EPYC).", "CCSD(T) in a triple-zeta basis, and MP2 in a quadruple-zeta one, in the DFT code, 2 runs (3 to 7 atoms): 6 to 14 s each on 4 vCPUs (AMD EPYC).", "PBE0-D3(BJ) single points of the two unrelaxed fragments, in the DFT code (7 atoms): 6 s on 4 vCPUs (AMD EPYC)."]}